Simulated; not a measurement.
{"formula": "Bi2CuO4", "space_group": "P4/ncc", "property": "surface energy and band edges", "of": {"face": "(1 0 0)", "termination": "half a plane of Cu, with O at 0.90 Å beneath it as cut"}, "method": {"name": "r²SCAN on a slab", "program": "dft"}, "notes": ["The cut leaves half of one plane on each side, and a face that ends in a whole plane can have very different values.", "The cut breaks 8.0 Cu–O (1.93 Å) bonds per nm², besides 8.0 Bi–O (2.75 Å) contacts, for the two new faces together.", "The slab is bare and stoichiometric. A learned potential (PET-OMat) chose its cut and starting positions, from which r²SCAN relaxed it, with its middle held.", "The values leave out spin–orbit coupling.", "The remaining notes are on the crystal's structure and ground state.", "r²SCAN can choose the wrong magnetic order, or give one to a crystal that really has none."], "caution": "Some of these results are doubtful; see the notes after them.", "structure": {"origin_choice": 2, "cell": {"a": 8.497, "c": 5.849}, "sites": [["Bi", "8f", 0.0815, 0.9185, 0.25], ["Cu", "4c", 0.25, 0.25, 0.0772], ["O", "16g", 0.0488, 0.1439, 0.0895]], "relaxed_in": "r²SCAN", "starting_structure": "a measured one from the Crystallography Open Database", "slab": {"atoms": 84, "thickness_A": 25.5, "surface_cell": {"a": 5.85, "b": 8.5, "gamma": 90.0}}}, "values": {"surface_energy_J_per_m2": null, "ionisation_energy_eV": null, "electron_affinity_eV": null}, "ground_state": {"method": "r²SCAN", "program": "dft", "energy_above_hull_meV_per_atom": 0, "magnetic_order": "antiferromagnetic"}, "notes_on_the_results": {"notes": ["The slab, or the cell that it's set against, may not have kept the crystal's state of spins and orbitals. So its figures are unreliable, and none is given as a value.", "The remaining notes are on the crystal's structure and ground state.", "Without a U, the gap in r²SCAN of a compound with moments on an open d shell can be several times too narrow."], "on_the_method": {"known_error": "None applies, since it gives no value."}}, "run_times": {"this_property": ["The learned potential PET-OMat, first guess at the structure, which DFT may not use (28 atoms): 12 s on 4 vCPUs (AMD EPYC).", "The learned potential PET-OMat, screening and relaxations of candidate slabs, 4 runs: from 72 s (at most 96 atoms, 1 face) to 4.6 min (at most 191 atoms, 7 faces) on 16 vCPUs, summing to 10 min.", "r²SCAN relaxation in a fixed cell, 6 runs (spin-polarised, cell with vacuum): from 52 s (56 atoms, 4 k-points, 7 steps) to 4.6 min (84 atoms, 12 k-points, 7 steps) on 16 vCPUs (AMD EPYC), summing to 11 min.", "r²SCAN single point, 11 runs (spin-polarised): from 24 s (56 atoms, 3 k-points, cell with vacuum) to 4.2 min (84 atoms, 20 k-points, cell with vacuum) on 16 vCPUs (AMD EPYC), summing to 14 min.", "r²SCAN single point, 2 runs (28 atoms, spin-polarised): 39 s (32 k-points) and 50 s (45 k-points) on 4 vCPUs (AMD EPYC).", "r²SCAN single point with band energies, 3 runs (84 atoms, spin-polarised, cell with vacuum): from 2.3 min (16 k-points, bands at 11 k-points) to 7.4 min (20 k-points, bands at 29 k-points) on 16 vCPUs (AMD EPYC), summing to 14 min.", "r²SCAN single point with band energies (28 atoms, 16 k-points, bands at 1 k-point, spin-polarised): 26 s on 4 vCPUs (AMD EPYC).", "HSE06 single point with band energies (28 atoms, 16 k-points, bands at 2 k-points, spin-polarised): 2.5 min on 16 vCPUs (AMD EPYC).", "HSE06 single point, unfinished, 2 runs (56 atoms, spin-polarised, cell with vacuum): 6.0 h (6 k-points) and 7.5 h (4 k-points) on 16 vCPUs (AMD EPYC).", "HSE06 single point (56 atoms, 3 k-points, spin-polarised, cell with vacuum): 35 min on 16 vCPUs (AMD EPYC).", "Together these used 240 vCPU-hours.", "These runs were for 3 cuts of its faces together."]}}